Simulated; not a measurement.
{"material": "amorphous As₃₂Si₂₅Te₄₃", "family": "selector and phase-change alloys", "design": {"base": "Te", "second": "Si", "second_percent": 25, "third": "As", "third_percent": 32, "fourth": null, "fourth_percent": 0}, "nominal_atomic_percent": {"As": 32.0, "Si": 25.0, "Te": 43.0}, "method": "One cell of this glass, which learned potentials quenched from the melt and DFT then relaxed. One cell's values scatter about the glass's. The melts were cooled under a load, which was chosen to bring six trial glasses near their measured densities. So fast a quench leaves more disorder than a real glass has, and the composition may really crystallise or unmix. The cells were relaxed in r²SCAN+rVV10 at one k-point, without spin, first by VASP and then more tightly by our DFT code, which moved this cell's atoms by up to 0.58 Å. The density, the neighbours, the spectrum and HSE06's levels are our DFT code's, of the cells as it left them. The moduli, the formation energy and any dielectric constant are VASP's, of the cells as VASP had left them. A cell counts as relaxed if no force is over 0.15 eV/Å. A learned potential proposes how the ions follow a strain or a field, and directions in which it slides are pinned. That can leave one cell's modulus a fifth too high. The moduli are Voigt's averages, an upper bound. Neighbours are counted within 0.4 Å of the sum of their covalent radii but not across four-membered rings, and their means are over the atoms. The mean bond length averages each kind of bond's median. The formation energy is from the elements' crystals and molecules, whose runs had their own cutoff and k-meshes, with no correction. The electrons' responses are plain r²SCAN's. The spectrum is our DFT code's, of independent electrons on a 2×2×2 mesh, with the empty bands raised by HSE06's shift. Tauc's line is fitted where α is 100,000 to 400,000 per cm. The index is at 1550 nm, from that spectrum alone. The index leaves out the defects' absorption, below the Tauc gap or under 0.25 eV in r²SCAN. From that cut up to the foot of the range of Tauc's fit, or to 0.2 eV above the cut if that is higher, ε₂ is capped by a curve of Tauc's form, (1 − cut/E)², which is scaled to meet the spectrum there, so that ε₂ falls to zero with no step. That shape is a choice. The cut, and the share of ε₂ that the cap keeps, are the whole glass's. A nearly gapless cell's index can be a fifth from the others'. In plain r²SCAN this cell's gap is 0.65 eV at Γ, but 0.56 eV on the spectrum's mesh, so a gap at Γ overstates its band gap.", "check_against_measurements": {"summary": "Against measurements on chalcogenide films and glasses, this method's mean error, and its root-mean-square error in a change, were: density 3% low and 4% (32 cases, and 1 with no value); Young's modulus 14% low and 20% (32 cases); index 7% high and 11% (18 cases); dielectric constant κ 4% high and 24% (8 cases, and 2 with no value); Tauc gap 22% low and 29% (27 cases). Over amorphous materials of all sorts, they were 1% high and 2% for 50 bond lengths, and 1% high and 13% for 53 coordination numbers. Between like materials the Tauc gap did no better than predicting no change. There were too few cases to judge dielectric constant κ. No formation energy or thermal conductivity was compared. The check didn't have the cap on the spectrum, or our DFT code's relaxation, spectra and levels, so the errors with those are untested.", "properties": {"density": {"bar": "met", "least_change_taken_as_resolved": "10%"}, "Young's modulus": {"bar": "missed, with an error in a change of 20%, against a bar of 13% and 44% for predicting no change", "least_change_taken_as_resolved": "22%"}, "refractive index": {"bar": "missed, with an error in a change of 11%, against a bar of 3.5% and 22% for predicting no change", "least_change_taken_as_resolved": "13%"}, "mean bond length": {"bar": "missed, with an error in a change of 2.7% among films, against a bar of 2% and 22% for predicting no change", "least_change_taken_as_resolved": "4%"}, "mean coordination number": {"bar": "missed, with an error in a change of 13% (15% among films), against a bar of 10% and 69% for predicting no change", "least_change_taken_as_resolved": "17%"}}, "failed": {"Tauc gap, between like materials": "an error in a change of 29%, against a bar of 9% and 24% for predicting no change"}}, "atoms_in_the_cell": {"As": 32, "Si": 25, "Te": 43}, "density_g_per_cm3": 4.58, "youngs_modulus_gpa": null, "mean_coordination": 2.84, "mean_bond_length_angstrom": 2.519, "formation_energy_ev_per_atom": 0.053, "refractive_index": 3.321, "tauc_gap_ev": 1.066, "bulk_modulus_gpa": null, "shear_modulus_gpa": null, "hse06_gap_between_levels_at_gamma_ev": 0.967, "failures": ["It gave no response to a field. As VASP had left it, its gap in r²SCAN is under 0.25 eV, which is too narrow for a finite field."], "structure_from_the_learned_potential": {"cubic_cell_side_angstrom": 14.574, "positions_angstrom": {"As": [[12.782, 5.348, 9.4], [9.082, 11.075, 4.881], [10.178, 12.91, 8.186], [12.989, 3.983, 3.748], [3.234, 6.768, 1.535], [6.219, 2.592, 12.126], [3.759, 9.891, 14.149], [2.349, 11.76, 13.293], [7.926, 0.583, 0.182], [13.407, 12.153, 0.958], [8.939, 14.221, 6.5], [5.74, 6.314, 6.423], [6.25, 7.432, 8.624], [8.208, 7.379, 3.356], [3.141, 8.377, 10.394], [12.96, 11.455, 6.552], [10.393, 8.836, 7.747], [5.054, 5.959, 10.275], [9.582, 9.123, 12.27], [11.347, 4.531, 12.958], [4.533, 9.242, 8.554], [13.182, 2.405, 9.269], [4.063, 13.562, 13.762], [5.848, 11.237, 11.071], [12.576, 3.598, 0.376], [4.224, 1.331, 2.525], [11.179, 9.255, 1.889], [6.677, 8.439, 1.653], [5.546, 13.153, 4.802], [5.589, 6.284, 0.947], [2.882, 1.146, 13.442], [13.407, 12.225, 4.225]], "Si": [[10.765, 11.028, 13.186], [1.354, 2.58, 6.431], [0.982, 0.262, 0.012], [13.63, 2.641, 6.924], [6.582, 8.054, 4.97], [10.616, 11.02, 6.738], [8.306, 2.431, 13.281], [0.842, 2.667, 10.185], [12.193, 8.995, 9.31], [8.118, 13.616, 12.945], [3.592, 3.586, 2.912], [1.161, 12.58, 0.607], [12.287, 13.627, 7.282], [9.911, 9.013, 3.905], [0.953, 11.167, 4.27], [13.25, 5.14, 11.693], [4.621, 13.24, 11.505], [5.583, 0.868, 4.451], [11.321, 7.964, 11.199], [13.136, 10.464, 2.63], [10.454, 3.126, 1.389], [2.239, 0.374, 3.389], [4.562, 9.388, 11.96], [1.529, 0.769, 11.462], [7.574, 2.884, 6.164]], "Te": [[10.384, 13.211, 11.975], [6.141, 7.42, 12.245], [6.501, 13.409, 7.148], [6.978, 11.424, 13.482], [1.073, 10.02, 10.161], [1.783, 4.295, 4.601], [5.122, 2.441, 6.403], [2.656, 4.317, 0.714], [10.381, 2.304, 11.848], [10.397, 0.601, 1.093], [13.228, 5.742, 1.77], [1.03, 4.401, 12.009], [8.832, 9.931, 9.924], [13.852, 14.348, 9.105], [13.13, 7.35, 12.889], [2.748, 13.712, 9.906], [12.949, 4.975, 6.208], [9.889, 11.355, 0.986], [0.615, 8.993, 3.074], [0.216, 1.299, 2.179], [2.932, 8.513, 6.571], [8.441, 4.279, 0.371], [8.167, 5.298, 6.613], [7.032, 4.135, 10.18], [7.33, 9.93, 6.481], [2.64, 12.441, 2.729], [10.368, 4.044, 3.705], [13.285, 10.792, 13.316], [5.668, 4.969, 3.272], [10.332, 5.926, 10.06], [2.136, 7.847, 13.96], [9.078, 1.862, 7.906], [12.34, 0.93, 5.562], [7.936, 1.729, 3.941], [12.728, 11.311, 9.931], [2.081, 0.197, 5.904], [2.467, 3.541, 8.491], [2.117, 11.187, 6.494], [11.718, 8.04, 5.29], [14.375, 7.769, 8.902], [4.877, 9.145, 3.465], [6.713, 0.164, 10.988], [13.914, 0.231, 12.659]]}}, "structure_relaxed_by_dft": {"cubic_cell_side_angstrom": 14.601, "positions_angstrom": {"As": [[12.931, 5.21, 9.446], [9.266, 11.186, 4.972], [10.62, 12.748, 8.302], [12.937, 3.92, 3.743], [3.283, 6.825, 1.692], [6.13, 2.565, 12.13], [3.749, 9.948, 14.214], [2.294, 11.736, 13.248], [7.805, 0.605, 0.255], [13.392, 12.208, 0.871], [8.727, 14.386, 6.585], [5.722, 6.513, 6.449], [6.247, 7.467, 8.69], [8.283, 7.453, 3.5], [2.944, 8.458, 10.48], [13.244, 11.387, 6.372], [10.455, 8.806, 7.792], [5.022, 5.91, 10.269], [9.577, 9.064, 12.272], [11.302, 4.558, 13.017], [4.419, 9.152, 8.593], [12.979, 2.653, 9.382], [3.986, 13.568, 13.725], [5.846, 11.244, 11.078], [12.536, 3.548, 0.374], [4.363, 1.385, 2.547], [11.207, 9.345, 1.929], [6.826, 8.353, 1.645], [5.495, 13.178, 4.97], [5.601, 6.208, 1.079], [2.802, 1.106, 13.315], [13.644, 12.305, 4.154]], "Si": [[10.697, 10.992, 13.19], [1.23, 2.46, 6.472], [0.936, 0.245, 14.505], [13.55, 2.52, 7.039], [6.636, 8.272, 5.021], [10.902, 10.92, 6.724], [8.216, 2.438, 13.347], [0.655, 2.571, 10.193], [12.177, 9.18, 9.373], [8.07, 13.671, 13.044], [3.629, 3.583, 3.029], [1.124, 12.607, 0.528], [12.589, 13.551, 7.186], [9.984, 9.107, 3.969], [1.147, 11.135, 4.15], [13.279, 5.063, 11.765], [4.624, 13.252, 11.487], [5.494, 0.865, 4.61], [11.434, 8.01, 11.246], [13.201, 10.545, 2.592], [10.392, 3.139, 1.379], [2.328, 0.405, 3.289], [4.492, 9.442, 11.995], [1.423, 0.649, 11.356], [7.566, 3.025, 6.422]], "Te": [[10.294, 13.224, 12.016], [6.013, 7.432, 12.242], [6.327, 13.655, 7.353], [6.943, 11.435, 13.481], [1.15, 10.288, 9.927], [1.732, 4.204, 4.652], [5.085, 2.646, 6.413], [2.681, 4.39, 0.848], [10.33, 2.334, 11.958], [10.251, 0.59, 1.165], [13.155, 5.701, 1.768], [0.952, 4.133, 12.187], [8.844, 9.871, 9.904], [14.394, 14.456, 8.619], [13.278, 7.336, 12.868], [2.814, 13.727, 9.824], [12.992, 4.902, 6.19], [9.897, 11.394, 0.976], [0.6, 8.996, 2.987], [0.275, 1.339, 2.089], [2.926, 8.168, 6.65], [8.384, 4.327, 0.368], [8.196, 5.44, 6.597], [7.0, 4.168, 10.225], [7.407, 10.139, 6.53], [2.726, 12.518, 2.538], [10.311, 4.046, 3.708], [13.205, 10.667, 13.384], [5.761, 4.906, 3.394], [10.482, 5.93, 10.101], [2.19, 7.857, 14.101], [9.028, 1.891, 8.148], [12.201, 0.896, 5.586], [8.032, 1.473, 4.403], [12.448, 11.628, 9.944], [2.03, 0.134, 5.783], [2.321, 3.454, 8.537], [2.813, 10.946, 6.038], [11.787, 8.027, 5.269], [14.399, 8.292, 8.562], [5.085, 9.371, 3.327], [6.744, 0.166, 11.036], [13.888, 0.029, 12.602]]}}, "structure_as_vasp_had_left_it": {"cubic_cell_side_angstrom": 14.585, "positions_angstrom": {"As": [[12.78, 5.286, 9.407], [9.168, 11.147, 4.973], [10.377, 12.867, 8.283], [12.928, 3.979, 3.707], [3.254, 6.852, 1.696], [6.138, 2.505, 12.028], [3.74, 9.933, 14.188], [2.287, 11.748, 13.252], [7.835, 0.565, 0.186], [13.388, 12.251, 0.956], [8.912, 14.209, 6.643], [5.678, 6.434, 6.431], [6.231, 7.421, 8.654], [8.269, 7.414, 3.484], [2.966, 8.354, 10.462], [13.147, 11.453, 6.492], [10.441, 8.849, 7.793], [5.034, 5.886, 10.279], [9.533, 9.108, 12.314], [11.254, 4.547, 12.96], [4.396, 9.105, 8.57], [13.112, 2.425, 9.281], [4.02, 13.556, 13.723], [5.811, 11.19, 11.035], [12.519, 3.574, 0.338], [4.295, 1.38, 2.516], [11.21, 9.382, 1.98], [6.833, 8.354, 1.621], [5.517, 13.139, 4.903], [5.562, 6.232, 1.04], [2.855, 1.138, 13.357], [13.67, 12.343, 4.273]], "Si": [[10.726, 11.0, 13.22], [1.289, 2.533, 6.444], [0.967, 0.273, 14.532], [13.578, 2.628, 6.938], [6.599, 8.197, 5.006], [10.787, 11.013, 6.768], [8.221, 2.4, 13.257], [0.765, 2.637, 10.183], [12.167, 9.081, 9.403], [8.114, 13.624, 12.947], [3.623, 3.596, 2.993], [1.14, 12.615, 0.571], [12.409, 13.618, 7.249], [9.943, 9.09, 3.988], [1.178, 11.147, 4.226], [13.207, 5.105, 11.703], [4.621, 13.209, 11.47], [5.536, 0.856, 4.521], [11.326, 7.991, 11.277], [13.188, 10.598, 2.693], [10.378, 3.141, 1.334], [2.286, 0.426, 3.32], [4.481, 9.375, 11.976], [1.495, 0.714, 11.386], [7.587, 2.923, 6.236]], "Te": [[10.38, 13.199, 11.986], [6.068, 7.415, 12.239], [6.424, 13.535, 7.285], [6.949, 11.411, 13.429], [1.104, 10.18, 9.94], [1.762, 4.263, 4.637], [5.106, 2.56, 6.376], [2.644, 4.421, 0.833], [10.33, 2.321, 11.86], [10.289, 0.595, 1.09], [13.098, 5.757, 1.716], [0.927, 4.238, 12.139], [8.853, 9.91, 9.922], [14.18, 14.451, 8.796], [13.157, 7.335, 12.921], [2.798, 13.726, 9.83], [12.946, 4.977, 6.167], [9.885, 11.421, 1.006], [0.59, 9.014, 3.059], [0.227, 1.343, 2.123], [2.869, 8.15, 6.637], [8.347, 4.289, 0.306], [8.163, 5.364, 6.552], [6.971, 4.09, 10.08], [7.397, 10.014, 6.577], [2.727, 12.524, 2.591], [10.301, 4.018, 3.681], [13.232, 10.667, 13.48], [5.736, 4.938, 3.35], [10.351, 5.957, 10.08], [2.125, 7.883, 14.095], [9.029, 1.856, 8.04], [12.225, 0.946, 5.566], [7.966, 1.594, 4.096], [12.695, 11.395, 10.049], [2.093, 0.193, 5.825], [2.376, 3.558, 8.502], [2.944, 10.945, 6.034], [11.77, 8.072, 5.31], [14.33, 7.839, 8.927], [5.1, 9.378, 3.31], [6.756, 0.105, 10.936], [13.924, 0.089, 12.602]]}}, "notes_on_the_results": {"why_null": "Values of youngs_modulus_gpa, bulk_modulus_gpa and shear_modulus_gpa that aren't known to be sound are left out."}, "run_times": ["melt and quench on a learned NEP in LAMMPS, and an anneal on PET-MAD-S 1.6, 6 runs (100 atoms): 739 to 815 s each on 4 vCPUs (Intel Xeon).", "r²SCAN+rVV10 relaxation in our DFT code, 6 runs (100 atoms): 60 to 150 s each on 8 vCPUs (AMD EPYC, Intel Xeon).", "r²SCAN optical spectrum and HSE06 levels in our DFT code, 6 runs (100 atoms): 107 to 185 s each on 16 vCPUs (AMD EPYC, Intel Xeon)."]}